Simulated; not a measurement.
{"formula": "ScRh2Ge2", "space_group": "I4/mmm", "property": "relaxed structure and formation energy", "method": {"name": "r²SCAN", "program": "dft", "known_error": "On alloys and other crystals with few anions or none in our tests, it missed measured formation enthalpies by 0.05 eV per atom and volumes by 1.5% on average. Its competing phases and elements may have used any of our builds. Put on one zero, their energies agreed within 0.13 meV per atom in nine of ten, but about one magnetic run in fifty ended in another state."}, "notes": ["A learned potential took the relaxation's first steps, and DFT finished it. No distortion of lower symmetry was looked for, except any that an order of spins or orbitals brings, so the crystal may be unstable against one.", "The hull is built from a list of measured and predicted phases of these elements, in the same method. Most of those were relaxed by a learned potential and then loosely by DFT, which in a few left the potential's cell as it was.", "In our tests the cohesive energies of 22 transition metals missed by 0.4 eV per atom on average, and a compound carries its elements' errors in proportion.", "The states at the Fermi level are averaged over about 0.1 eV.", "The formation energy is relative to hcp Sc (ferromagnetic in r²SCAN, unlike the real metal; the moments lower that metal by about 40 meV per Sc atom), fcc Rh and diamond Ge.", "Our list of phases has no other structure of this formula, so none was compared."], "values": {"formation_energy_eV_per_atom": -0.806, "energy_above_hull_meV_per_atom": 84, "cohesive_energy_eV_per_atom": 5.34, "band_gap_eV": 0.0, "states_at_fermi_level_per_eV_per_atom": 0.48, "unenhanced_sommerfeld_coefficient_mJ_per_K2_per_mol_of_atoms": 1.12, "density_g_per_cm3": 7.94, "volume_Å3_per_atom": 16.57, "magnetic_order": "none", "dimensions_of_bonding": 3, "is_polar": false, "nearest_neighbours_Å": {"Rh–Ge": 2.42, "Sc–Ge": 3.1}, "neighbours": {"Sc": "8 Ge at 3.10 Å and 8 Rh at 3.24 Å", "Rh": "4 Ge at 2.42 Å, 4 Rh at 2.86 Å and 4 Sc at 3.24 Å [distorted cuboctahedron]", "Ge": "4 Rh at 2.42 Å, 1 Ge at 2.42 Å and 4 Sc at 3.10 Å"}, "lowest_mixture_of_other_formulas": [{"formula": "Sc4Rh7Ge6", "space_group": "Im-3m", "share_of_atoms": 0.85, "formation_energy_eV_per_atom": -0.982, "structure_is_from": "the Materials Project"}, {"formula": "RhGe", "space_group": "Pnma", "share_of_atoms": 0.1, "formation_energy_eV_per_atom": -0.558, "structure_is_from": "the Materials Project"}, {"formula": "Ge", "share_of_atoms": 0.05}], "energy_above_that_mixture_meV_per_atom": 84}, "structure": {"cell": {"a": 4.038, "c": 10.159}, "sites": [["Sc", "2a", 0, 0, 0], ["Rh", "4d", 0, 0.5, 0.25], ["Ge", "4e", 0, 0, 0.3808]], "relaxed_in": "r²SCAN", "before_relaxation": {"source": "a calculated one from the Open Quantum Materials Database", "space_group": "I4/mmm", "cell": {"a": 4.064, "c": 10.267}, "sites": [["Sc", "2a", 0, 0, 0], ["Rh", "4d", 0, 0.5, 0.25], ["Ge", "4e", 0, 0, 0.3814]]}}, "notes_on_the_results": {"notes": ["The relaxed crystal is itself among the listed phases, one built by analogy with a form of YRh₂Ge₂.", "No lower state came from starting with parallel or opposed spins."]}, "run_times": {"relaxation_and_ground_state": ["The learned potential PET-MAD, first guess at the structure, which DFT may not use (5 atoms): 10 s on 4 vCPUs (AMD EPYC).", "r²SCAN single point, 10 runs: from 6 s (5 atoms, 128 k-points, spin-polarised) to 19 s (10 atoms, 200 k-points, spin-polarised, light settings) on 4 vCPUs (Intel Xeon), summing to 93 s.", "r²SCAN single point (10 atoms, 288 k-points, spin-polarised, light settings): 7 s on 16 vCPUs (AMD EPYC).", "r²SCAN relaxation (5 atoms, 512 k-points, 6 steps): 14 s on 4 vCPUs (Intel Xeon).", "r²SCAN single point with band energies (5 atoms, 512 k-points, bands at 284 k-points): 16 s on 4 vCPUs (Intel Xeon).", "Together these used 11 vCPU-minutes."]}}